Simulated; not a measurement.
{"material": "amorphous In₂₀As₉Te₇₁", "family": "selector and phase-change alloys", "design": {"base": "Te", "second": "As", "second_percent": 9, "third": "In", "third_percent": 20, "fourth": null, "fourth_percent": 0}, "nominal_atomic_percent": {"As": 9.0, "In": 20.0, "Te": 71.0}, "method": "One cell of this glass, which learned potentials quenched from the melt and DFT then relaxed. One cell's values scatter about the glass's. The melts were cooled under a load, which was chosen to bring six trial glasses near their measured densities. So fast a quench leaves more disorder than a real glass has, and the composition may really crystallise or unmix. VASP then calculated the cells in r²SCAN+rVV10 at one k-point, without spin. A cell counts as relaxed if no force is over 0.15 eV/Å. A learned potential proposes how the ions follow a strain or a field, and directions in which it slides are pinned. That can leave one cell's modulus a fifth too high. The moduli are Voigt's averages, an upper bound. Neighbours are counted within 0.4 Å of the sum of their covalent radii but not across four-membered rings, and their means are over the atoms. The mean bond length averages each kind of bond's median. The formation energy is from the elements' crystals and molecules, whose runs had their own cutoff and k-meshes, with no correction. The electrons' responses are plain r²SCAN's. The spectrum is of independent electrons on a finer mesh, with the empty bands raised by HSE06's shift. Tauc's line is fitted where α is 100,000 to 400,000 per cm. The index is at 1550 nm, from that spectrum alone. The index leaves out the defects' absorption, below the Tauc gap or under 0.25 eV in r²SCAN. A nearly gapless cell's index can be a fifth from the others'.", "check_against_measurements": {"summary": "Against measurements on chalcogenide films and glasses, this method's mean error, and its root-mean-square error in a change, were: density 3% low and 4% (32 cases, and 1 with no value); Young's modulus 14% low and 20% (32 cases); index 7% high and 11% (18 cases); dielectric constant κ 4% high and 24% (8 cases, and 2 with no value); Tauc gap 22% low and 29% (27 cases). Over amorphous materials of all sorts, they were 1% high and 2% for 50 bond lengths, and 1% high and 13% for 53 coordination numbers. Between like materials the Tauc gap did no better than predicting no change. There were too few cases to judge dielectric constant κ. No formation energy or thermal conductivity was compared.", "properties": {"density": {"bar": "met", "least_change_taken_as_resolved": "10%"}, "Young's modulus": {"bar": "missed, with an error in a change of 20%, against a bar of 13% and 44% for predicting no change", "least_change_taken_as_resolved": "22%"}, "refractive index": {"bar": "missed, with an error in a change of 11%, against a bar of 3.5% and 22% for predicting no change", "least_change_taken_as_resolved": "13%"}, "mean bond length": {"bar": "missed, with an error in a change of 2.7% among films, against a bar of 2% and 22% for predicting no change", "least_change_taken_as_resolved": "4%"}, "mean coordination number": {"bar": "missed, with an error in a change of 13% (15% among films), against a bar of 10% and 69% for predicting no change", "least_change_taken_as_resolved": "17%"}}, "failed": {"Tauc gap, between like materials": "an error in a change of 29%, against a bar of 9% and 24% for predicting no change"}}, "atoms_in_the_cell": {"As": 9, "In": 21, "Te": 73}, "density_g_per_cm3": 5.641, "youngs_modulus_gpa": 22.154, "mean_coordination": 2.893, "mean_bond_length_angstrom": 2.821, "formation_energy_ev_per_atom": -0.113, "bulk_modulus_gpa": 17.686, "shear_modulus_gpa": 8.579, "failures": [], "structure_from_the_learned_potential": {"cubic_cell_side_angstrom": 15.187, "positions_angstrom": {"As": [[13.431, 12.263, 7.264], [3.007, 7.829, 14.687], [7.766, 3.39, 11.965], [11.176, 13.674, 9.735], [1.425, 2.604, 2.786], [3.556, 5.495, 5.936], [7.584, 11.912, 3.104], [7.657, 5.476, 13.342], [10.796, 2.309, 8.372]], "In": [[14.925, 9.216, 9.051], [4.725, 0.938, 0.75], [11.936, 1.467, 11.908], [0.985, 8.41, 4.924], [2.277, 3.003, 14.054], [5.421, 1.866, 6.808], [8.926, 11.854, 11.887], [12.057, 1.959, 1.089], [14.048, 3.803, 9.101], [4.568, 9.866, 2.58], [4.49, 13.908, 9.848], [0.388, 9.738, 1.503], [0.296, 10.07, 13.041], [2.439, 7.065, 11.558], [11.017, 3.428, 4.94], [10.296, 9.821, 1.881], [10.882, 10.026, 9.482], [7.484, 8.689, 9.843], [7.074, 7.348, 5.264], [10.404, 8.573, 13.059], [10.756, 5.94, 1.445]], "Te": [[13.586, 8.816, 3.759], [9.775, 6.987, 4.713], [14.659, 13.919, 13.847], [1.891, 12.28, 7.135], [8.3, 11.307, 9.122], [4.585, 12.192, 7.655], [1.518, 15.041, 7.486], [7.452, 3.491, 5.695], [2.88, 2.983, 6.343], [2.067, 5.903, 8.996], [5.361, 14.665, 5.014], [13.294, 1.261, 7.829], [11.69, 11.096, 11.944], [5.392, 12.56, 12.156], [2.038, 10.683, 3.557], [5.146, 3.06, 11.416], [13.756, 2.78, 4.967], [3.804, 0.774, 13.061], [8.14, 4.381, 9.528], [13.513, 14.831, 10.298], [12.226, 8.585, 0.118], [5.025, 7.569, 1.086], [11.551, 13.176, 3.661], [12.649, 9.707, 7.344], [7.438, 1.698, 14.914], [0.859, 7.01, 0.798], [5.932, 8.34, 12.138], [7.615, 14.18, 12.632], [15.095, 3.451, 12.694], [2.614, 10.45, 14.67], [11.298, 0.173, 14.26], [5.594, 5.179, 4.216], [2.48, 14.325, 1.463], [6.599, 0.893, 2.9], [6.212, 0.866, 9.285], [11.136, 13.503, 7.094], [11.08, 5.47, 7.01], [1.802, 5.904, 4.039], [5.816, 7.688, 7.825], [2.006, 8.903, 7.454], [13.701, 7.16, 10.403], [9.912, 3.357, 2.37], [13.209, 6.124, 2.973], [5.457, 12.327, 1.601], [2.21, 13.517, 13.477], [13.985, 3.814, 0.269], [6.84, 4.323, 0.35], [1.921, 14.971, 10.224], [5.423, 5.197, 9.104], [10.319, 10.761, 4.494], [3.61, 9.62, 11.019], [11.987, 4.073, 10.982], [4.01, 5.205, 13.051], [8.795, 13.935, 1.751], [9.915, 11.923, 0.09], [13.875, 5.543, 6.864], [7.906, 9.966, 13.824], [2.313, 0.462, 3.974], [10.287, 5.592, 13.791], [13.716, 11.243, 15.002], [6.071, 9.9, 4.931], [9.98, 7.504, 10.345], [7.726, 13.232, 5.433], [1.483, 3.316, 10.04], [9.702, 0.63, 10.095], [14.998, 7.259, 12.908], [14.08, 12.375, 4.76], [13.288, 0.59, 3.235], [0.615, 11.322, 10.628], [8.529, 7.623, 2.043], [9.577, 1.319, 6.239], [0.55, 1.196, 0.693], [3.512, 3.52, 1.427]]}}, "structure_relaxed_by_dft": {"cubic_cell_side_angstrom": 15.397, "positions_angstrom": {"As": [[13.633, 12.537, 7.407], [3.13, 7.843, 14.942], [7.729, 3.529, 12.264], [11.364, 14.01, 9.865], [1.32, 2.5, 2.647], [3.586, 5.299, 5.994], [7.753, 12.196, 2.981], [7.679, 5.657, 13.623], [10.942, 2.412, 8.586]], "In": [[15.065, 9.372, 9.184], [4.896, 0.979, 0.725], [12.811, 1.667, 12.468], [1.005, 8.364, 4.955], [1.889, 2.101, 14.379], [5.572, 1.732, 6.879], [9.024, 12.051, 11.875], [12.461, 2.145, 1.259], [14.163, 4.054, 9.453], [4.621, 9.959, 2.735], [4.52, 14.182, 9.689], [0.472, 9.812, 1.449], [0.398, 10.182, 13.145], [2.536, 7.168, 11.544], [11.124, 3.454, 5.082], [10.476, 10.047, 1.808], [11.037, 10.159, 9.563], [7.602, 8.727, 9.845], [7.037, 7.318, 5.368], [10.525, 8.765, 13.172], [10.741, 6.072, 1.488]], "Te": [[13.836, 8.838, 3.678], [9.786, 7.151, 4.811], [15.297, 13.867, 13.972], [1.696, 12.375, 7.269], [8.444, 11.369, 9.126], [4.44, 12.463, 7.448], [1.284, 15.183, 7.54], [7.518, 3.498, 5.8], [2.916, 2.766, 6.453], [1.962, 6.117, 8.994], [5.504, 14.827, 4.959], [13.507, 1.447, 8.099], [11.791, 11.296, 12.033], [5.526, 12.73, 11.974], [2.021, 10.713, 3.61], [5.08, 3.238, 11.996], [13.907, 3.021, 5.377], [3.935, 0.551, 13.192], [8.086, 4.484, 9.79], [13.724, 15.096, 10.505], [12.394, 8.753, 0.045], [5.176, 7.727, 1.133], [11.831, 13.499, 3.758], [12.835, 9.952, 7.416], [7.556, 1.876, 15.114], [0.942, 7.095, 0.806], [6.117, 8.452, 12.216], [7.692, 14.372, 12.621], [15.164, 3.437, 13.182], [2.751, 10.52, 14.777], [11.685, 0.379, 14.636], [5.619, 5.082, 4.248], [2.914, 14.336, 1.672], [6.764, 0.933, 2.907], [6.391, 0.795, 9.312], [11.4, 13.909, 7.194], [10.937, 5.504, 7.117], [1.753, 5.788, 4.192], [5.794, 7.613, 7.956], [1.902, 9.077, 7.5], [13.867, 7.328, 10.646], [10.129, 3.417, 2.445], [13.133, 6.187, 3.102], [5.471, 12.405, 1.587], [2.636, 13.351, 13.445], [14.196, 4.18, 0.363], [6.914, 4.473, 0.428], [1.946, 15.3, 10.185], [5.411, 5.196, 9.375], [10.481, 11.115, 4.411], [3.827, 9.698, 11.101], [11.98, 4.037, 11.22], [3.927, 5.502, 13.366], [8.728, 14.218, 1.554], [10.055, 12.138, 15.387], [13.7, 5.794, 7.189], [8.025, 10.206, 13.882], [2.671, 0.768, 4.088], [10.34, 5.798, 14.015], [13.989, 11.29, 15.145], [6.167, 9.933, 5.038], [10.141, 7.631, 10.444], [7.856, 13.378, 5.385], [1.447, 3.522, 10.101], [9.908, 0.714, 10.29], [15.328, 7.367, 13.044], [14.274, 12.656, 4.868], [13.641, 0.874, 3.537], [0.666, 11.465, 10.728], [8.642, 7.895, 2.142], [9.722, 1.363, 6.421], [0.543, 0.488, 0.939], [3.29, 3.43, 1.103]]}}, "run_times": ["melt and quench on a learned NEP in LAMMPS, and an anneal on PET-MAD-S 1.6, 6 runs (97 to 103 atoms): 1,175 to 1,326 s each on 4 vCPUs (AMD EPYC).", "r²SCAN+rVV10 relaxation in VASP, 6 runs (97 to 103 atoms): 598 to 2,977 s each on 16 vCPUs (AMD EPYC, Intel Xeon).", "r²SCAN response to a field in VASP, 3 runs (97 to 103 atoms): 1,366 to 7,911 s each on 16 vCPUs (AMD EPYC, Intel Xeon).", "r²SCAN+rVV10 elastic constants in VASP, 6 runs (97 to 103 atoms): 883 to 1,308 s each on 16 vCPUs (AMD EPYC, Intel Xeon).", "HSE06 levels in VASP, 4 runs (97 to 103 atoms): 171 to 351 s each on 16 vCPUs (AMD EPYC, Intel Xeon).", "r²SCAN optical spectrum in VASP, 4 runs (97 to 103 atoms): 504 to 652 s each on 16 vCPUs (AMD EPYC).", "r²SCAN+rVV10 force constants in VASP, 2 runs (103 atoms): 564 to 965 s each on 16 vCPUs (AMD EPYC).", "r²SCAN response to a field in VASP, with no result: 14,255 s on 16 vCPUs (AMD EPYC)."]}